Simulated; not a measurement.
{"formula": "Cs3Sc2CrSe6", "space_group": "C2/m", "property": "magnetic ground state among collinear orders", "method": {"name": "r²SCAN+rVV10", "program": "dft", "known_error": "On insulators without a U in our tests, it told rightly whether a magnet has a net moment or is an antiferromagnet in 124 of 135, missed measured ordered moments by 0.4 μB on average, and gave an order to 9 of 22 that really have none. Its competing phases and elements may have used any of our builds. Put on one zero, their energies agreed within 0.13 meV per atom in nine of ten, but about one magnetic run in fifty ended in another state."}, "notes": ["The moments are spins alone, and a site's is that within a sphere whose radius is about 0.4 of its atom's shortest bond.", "A label such as Se1 counts that element's sites, in the structure's order.", "Without a U, the gap in r²SCAN+rVV10 of a compound with moments on an open d shell can be several times too narrow."], "caution": "Some of these results are doubtful; see the notes after them.", "values": {"magnetic_order": "ferromagnetic", "kind_of_order_is_decided_in_this_method": false, "net_moment_μB_per_formula_unit": 3.0, "magnetisation_T": 0.1, "site_moments_μB": {"Cr": 2.99, "Se1": -0.04, "Se2": -0.03}, "list_of_orders": [{"order": "spins opposed in none of the Cr–Cr pairs at 6.86 Å and all at 8.50 Å", "energy_meV_per_magnetic_atom": -0.1}, {"order": "parallel spins", "energy_meV_per_magnetic_atom": 0}, {"order": "spins opposed in 2/3 of the Cr–Cr pairs at 6.86 Å and none at 8.50 Å", "energy_meV_per_magnetic_atom": 1.6}, {"order": "spins opposed in 2/3 of the Cr–Cr pairs at 6.86 Å and half at 8.50 Å", "energy_meV_per_magnetic_atom": 1.6}]}, "structure": {"cell": {"a": 6.858, "b": 11.884, "c": 8.5, "beta": 105.65}, "sites": [["Cs", "2a", 0, 0, 0], ["Cs", "4g", 0, 0.3296, 0], ["Sc", "4h", 0, 0.1664, 0.5], ["Cr", "2d", 0, 0.5, 0.5], ["Se", "4i", 0.2381, 0, 0.6753], ["Se", "8j", 0.2181, 0.3398, 0.6735]], "relaxed_in": "r²SCAN+rVV10", "starting_structure": "a calculated one from the Alexandria database"}, "ground_state": {"method": "r²SCAN+rVV10", "program": "dft", "energy_above_hull_meV_per_atom": 24}, "notes_on_the_results": {"notes": ["By their coarse meshes of k-points, the list's energies can be several meV off.", "The magnetic order is undecided, since the lowest states are too close to rank with confidence. One of them has opposed spins and no net moment, and the values are for another.", "No state is clearly lower than this one, of those found from eight collinear starts. The list's distances and energies, per Cr, are from rougher runs with fewer k-points, on the structure relaxed from parallel spins. With the full k-points, and relaxed only where that promised a gain, the best other state lies 0.1 meV per Cr lower. That is so slight that parallel spins are shown by convention. The gap depends on the order: in r²SCAN+rVV10 and on the same k-points, another state, with opposed spins and no net moment, has a gap that is 0.09 eV wider. The list leaves out further states, from +1.6 up."]}}